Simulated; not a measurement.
{"material": "amorphous SiO₂/largely crystalline HfO₂ with an oxide layer of 75% Ge and 25% Mg", "family": "dipole layers between amorphous silica and largely crystalline hafnia", "design": {"dopant": "Mg", "codopant": "Ge", "share": 75}, "added_cations_1e14_per_cm2": {"Ge": 5.44, "Mg": 1.81}, "method": "Learned potentials made this structure. NEP89 quenched the two films, and PET-MAD relaxed them, and then, with every mass set to 25 u, melted the middle of the stack at 5000 K, held it at 3200 K for 4.5 ps, cooled it to 1400 K in 9 ps and then to 100 K, and relaxed it. r²SCAN at 500 eV (PAW, Γ point, dipole correction) then relaxed it for up to 12 steps, towards 0.12 eV/Å. Atoms tagged 0 stayed where the potentials put them, and those tagged 2 moved as one body. The undoped stacks' and crystalline oxides' values were calculated beforehand in the DFT code, with the same PAW files. A threshold shift is the vacuum step of a blank, which is the same stack with a layer of HfO₂, less this stack's.", "check_against_measurements": "This method missed its check: for six elements, differences between mean shifts were 0.32 V off, where 0.25 was allowed and predicting no change gives 0.44. That supports a large change's direction, and not its size. The other quantities are unchecked. No measured shift was compared for Ge.", "limits": "There is no silicon channel, gate metal or fixed charge, and the layer was put at the interface by hand. The potentials have no explicit long-range electrostatics. PET-MAD's energies favour large dipoles more than r²SCAN's do, so it probably exaggerates differences between layers. The slab's free faces can set its gap. The melt's height is fixed by an assumed volume for each oxide, which the added thickness mostly repeats.", "note": "This is one small glass. Its step scatters from glass to glass by 0.6 to 1.2 V, depending on the layer, so only the mean of many is a prediction. A state's shares are as the DFT code divides it among the atoms, and another division would give other shares.", "zero_of_the_shifts": "The blank only adds HfO₂ to HfO₂, which should shift nothing, yet its vacuum step lies 0.26 ± 0.05 V from that of the stack with no layer, for an unknown cause. So the zero of these shifts is unsure by about that much, and those from the blank were mostly more negative than the measured ones. This layer's mean shift is negative from the blank and positive from the stack with no layer, so the calculation doesn't show which way it moves a threshold.", "threshold_shift_of_all_cells_V": {"mean": -0.193, "standard_error": 0.07, "cells": 127, "mean_from_the_stack_with_no_layer": 0.063}, "r2SCAN": {"vacuum_step_hafnia_less_silica_eV": -0.172, "slab_gap_eV": 2.438, "highest_filled_state_shares": {"O": 0.95, "Si": 0.0, "Hf": 0.05, "Ge": 0.0, "Mg": 0.0}, "lowest_empty_state_shares": {"O": 0.54, "Si": 0.04, "Hf": 0.0, "Ge": 0.41, "Mg": 0.01}, "threshold_shift_V": -0.797, "largest_force_left_eV_per_angstrom": 0.105, "dopants": {"Ge": {"effective_coordination_number": 3.78, "oxygen_bond_angstrom": 1.746, "share_of_its_oxygens_on_Si": 0.55, "share_of_its_oxygens_on_Hf": 0.25}, "Mg": {"effective_coordination_number": 3.71, "oxygen_bond_angstrom": 2.002, "share_of_its_oxygens_on_Si": 0.5, "share_of_its_oxygens_on_Hf": 0.38}}, "Si_O_Si_bridges": 41, "oxygens_on_one_Si": 14, "O_O_bonds": 0}, "structure_from_the_learned_potentials": {"cell_angstrom": [10.5, 10.5, 29.0], "elements": "O O O Si O O Si O O Si Si Si O O Si Si O Si O Si O Si Si Si O O Si O Si O O O Si Si O O Si O O Si O O Si O O O O O O O O O O Si O Si Si O O Si O O O O O O O O Si O O O O Hf Hf O O O O O O O O Hf Hf O O Hf O O O Hf O O O O Hf Hf O O O O Hf O Hf O O O Hf O Hf Hf O O O O O Hf Hf Hf O O O Hf Hf O O Hf O Hf O O O Hf O Hf O O O O Hf O Hf O O O Ge O Ge O O O O Ge O Mg Ge O O O O Ge Mg O O Ge", "tags": "0110111100111100010000100000110111010111101111010000110011100111100010102121122122212112121111111122221112222122121112211221221112222211211222111111111111111111111111", "positions_angstrom": [[9.99, 1.163, 5.474], [7.138, 1.746, 10.744], [4.336, 0.644, 14.706], [6.334, 0.602, 7.264], [10.363, 8.465, 9.429], [9.723, 4.99, 14.892], [8.99, 3.927, 14.015], [1.284, 10.056, 11.131], [8.33, 4.993, 7.967], [7.31, 4.896, 9.231], [0.872, 3.156, 8.946], [5.552, 7.278, 9.752], [9.728, 8.77, 11.881], [1.616, 1.971, 9.814], [10.016, 8.405, 7.855], [2.273, 7.023, 7.084], [2.165, 5.665, 6.186], [9.158, 7.434, 12.593], [5.89, 4.426, 8.55], [10.462, 2.546, 6.263], [2.137, 4.033, 8.256], [7.879, 7.685, 6.041], [3.111, 4.54, 12.454], [8.198, 4.75, 6.35], [9.816, 9.944, 7.354], [5.176, 10.099, 6.712], [4.969, 8.501, 6.934], [7.59, 0.715, 6.246], [4.859, 2.118, 15.198], [6.954, 6.491, 9.574], [8.616, 7.689, 7.478], [3.48, 3.025, 11.867], [9.502, 4.549, 11.208], [10.274, 9.59, 10.598], [2.608, 6.528, 8.609], [8.03, 4.324, 10.53], [9.007, 10.452, 6.029], [9.689, 7.675, 14.162], [2.108, 4.378, 13.694], [7.696, 0.429, 10.083], [1.51, 8.399, 13.279], [3.49, 7.952, 6.49], [4.486, 9.713, 13.951], [9.616, 6.111, 11.749], [9.368, 0.335, 10.091], [7.424, 9.67, 11.058], [8.546, 9.016, 5.277], [0.039, 4.086, 9.994], [6.987, 0.029, 8.629], [0.841, 7.789, 7.133], [8.214, 6.169, 5.507], [1.482, 3.083, 5.903], [4.5, 6.107, 10.099], [6.598, 8.761, 12.052], [6.249, 7.796, 6.196], [5.566, 3.624, 7.151], [2.945, 6.466, 10.189], [7.539, 7.583, 12.669], [4.416, 0.911, 10.605], [2.477, 4.132, 6.671], [10.492, 2.224, 7.846], [7.494, 4.499, 13.54], [5.46, 8.124, 11.132], [2.626, 7.871, 10.924], [5.958, 9.692, 13.23], [5.664, 2.043, 7.464], [4.088, 3.887, 6.523], [4.992, 8.235, 8.523], [2.246, 9.017, 11.985], [6.736, 4.058, 6.103], [2.378, 5.321, 11.224], [9.41, 3.754, 5.92], [3.55, 0.274, 21.709], [8.906, 0.303, 19.612], [2.137, 5.53, 22.194], [2.372, 1.976, 20.013], [2.378, 9.0, 20.018], [8.758, 2.032, 23.674], [8.76, 9.028, 23.675], [2.404, 5.487, 20.052], [1.022, 0.281, 21.909], [6.273, 3.782, 21.909], [0.7, 9.031, 23.721], [6.372, 5.443, 18.462], [10.054, 0.28, 23.301], [5.148, 3.826, 18.104], [0.852, 8.568, 16.04], [2.138, 9.03, 22.194], [6.42, 8.714, 16.25], [8.759, 5.532, 23.676], [2.163, 0.201, 18.067], [9.028, 3.75, 19.577], [7.642, 2.031, 20.046], [6.022, 2.059, 16.254], [7.657, 5.491, 20.077], [2.416, 3.697, 18.133], [3.736, 7.257, 19.596], [6.266, 2.046, 18.27], [8.801, 7.275, 21.716], [3.508, 9.028, 23.667], [8.802, 0.276, 21.718], [0.7, 2.031, 23.722], [1.185, 8.873, 18.069], [7.606, 0.311, 18.102], [1.139, 5.422, 18.4], [6.274, 0.283, 21.908], [3.549, 3.778, 21.711], [1.021, 3.78, 21.906], [4.802, 7.28, 23.296], [10.161, 5.528, 19.876], [7.39, 9.032, 22.202], [2.136, 2.031, 22.193], [7.682, 9.052, 20.052], [5.948, 2.031, 23.722], [4.944, 5.603, 19.873], [7.63, 3.804, 18.128], [5.491, 2.852, 13.808], [4.801, 0.28, 23.294], [10.054, 3.78, 23.3], [1.123, 2.083, 18.271], [10.187, 1.884, 19.7], [1.023, 7.28, 21.908], [6.275, 7.282, 21.91], [3.794, 3.737, 19.607], [4.802, 3.78, 23.295], [5.948, 5.53, 23.723], [4.935, 6.943, 17.602], [6.425, 9.157, 18.246], [4.922, 8.881, 19.642], [7.388, 2.032, 22.2], [3.507, 2.029, 23.664], [3.508, 5.532, 23.666], [0.701, 5.529, 23.72], [10.054, 7.28, 23.3], [5.073, 0.253, 18.043], [9.011, 7.229, 19.511], [3.551, 7.276, 21.709], [4.876, 1.986, 19.809], [10.29, 6.96, 17.808], [8.799, 3.779, 21.718], [7.389, 5.531, 22.202], [5.948, 9.033, 23.722], [3.692, 0.227, 19.539], [2.326, 7.246, 18.153], [10.417, 3.781, 18.07], [10.116, 9.127, 19.283], [2.1, 3.936, 15.42], [9.675, 3.638, 12.523], [5.289, 7.454, 15.923], [8.942, 2.453, 14.762], [4.561, 5.194, 12.863], [3.694, 3.19, 15.593], [1.164, 2.478, 15.847], [5.835, 4.672, 13.969], [5.751, 5.808, 15.318], [5.677, 1.878, 11.923], [0.379, 9.022, 14.452], [3.465, 9.824, 12.672], [1.611, 5.374, 16.247], [4.195, 8.346, 14.807], [7.492, 7.218, 18.211], [3.041, 1.818, 10.695], [10.438, 6.501, 15.795], [10.168, 0.888, 17.164], [10.448, 0.203, 14.324], [10.178, 1.495, 15.535]]}, "structure_after_r2SCAN": {"cell_angstrom": [10.5, 10.5, 29.0], "elements": "O O O Si O O Si O O Si Si Si O O Si Si O Si O Si O Si Si Si O O Si O Si O O O Si Si O O Si O O Si O O Si O O O O O O O O O O Si O Si Si O O Si O O O O O O O O Si O O O O Hf Hf O O O O O O O O Hf Hf O O Hf O O O Hf O O O O Hf Hf O O O O Hf O Hf O O O Hf O Hf Hf O O O O O Hf Hf Hf O O O Hf Hf O O Hf O Hf O O O Hf O Hf O O O O Hf O Hf O O O Ge O Ge O O O O Ge O Mg Ge O O O O Ge Mg O O Ge", "tags": "0110111100111100010000100000110111010111101111010000110011100111100010102121122122212112121111111122221112222122121112211221221112222211211222111111111111111111111111", "positions_angstrom": [[9.99, 1.163, 5.474], [7.064, 1.645, 10.769], [4.151, 0.233, 14.75], [6.334, 0.602, 7.264], [10.34, 8.424, 9.421], [9.444, 4.654, 14.796], [8.846, 3.568, 13.856], [1.265, 9.927, 11.142], [8.33, 4.993, 7.967], [7.31, 4.896, 9.231], [0.905, 3.1, 8.927], [5.519, 7.228, 9.727], [9.678, 8.605, 11.846], [1.605, 1.816, 9.666], [10.016, 8.405, 7.855], [2.273, 7.023, 7.084], [2.165, 5.665, 6.186], [9.083, 7.243, 12.496], [5.89, 4.426, 8.55], [10.462, 2.546, 6.263], [2.137, 4.033, 8.256], [7.879, 7.685, 6.041], [3.052, 4.2, 12.292], [8.198, 4.75, 6.35], [9.816, 9.944, 7.354], [5.176, 10.099, 6.712], [4.969, 8.501, 6.934], [7.59, 0.715, 6.246], [4.765, 1.709, 15.076], [6.955, 6.484, 9.582], [8.616, 7.689, 7.478], [3.451, 2.71, 11.664], [9.477, 4.382, 11.15], [10.232, 9.502, 10.624], [2.608, 6.528, 8.609], [8.008, 4.206, 10.466], [9.007, 10.452, 6.029], [9.612, 7.361, 14.051], [2.024, 3.965, 13.494], [7.671, 0.36, 10.102], [1.452, 8.111, 13.186], [3.49, 7.952, 6.49], [4.426, 9.383, 13.903], [9.577, 5.941, 11.664], [9.34, 0.265, 10.152], [7.372, 9.561, 11.019], [8.546, 9.016, 5.277], [0.051, 3.985, 9.968], [6.987, 0.029, 8.629], [0.841, 7.789, 7.133], [8.214, 6.169, 5.507], [1.482, 3.083, 5.903], [4.508, 6.015, 10.052], [6.554, 8.642, 12.012], [6.249, 7.796, 6.196], [5.566, 3.624, 7.151], [2.942, 6.304, 10.163], [7.473, 7.426, 12.564], [4.33, 0.531, 10.469], [2.477, 4.132, 6.671], [10.492, 2.224, 7.846], [7.354, 4.038, 13.296], [5.383, 8.049, 11.11], [2.57, 7.684, 10.894], [5.902, 9.556, 13.194], [5.664, 2.043, 7.464], [4.088, 3.887, 6.523], [4.992, 8.235, 8.523], [2.197, 8.809, 11.957], [6.736, 4.058, 6.103], [2.383, 5.081, 11.095], [9.41, 3.754, 5.92], [3.435, -0.319, 21.43], [8.807, -0.257, 19.354], [2.022, 4.937, 21.915], [2.27, 1.423, 19.738], [2.274, 8.428, 19.75], [8.643, 1.439, 23.394], [8.645, 8.435, 23.395], [2.305, 4.901, 19.779], [0.907, -0.312, 21.629], [6.158, 3.189, 21.63], [0.585, 8.438, 23.441], [6.282, 4.877, 18.168], [9.939, -0.313, 23.022], [5.053, 3.255, 17.859], [0.797, 8.136, 15.894], [2.023, 8.437, 21.915], [6.408, 8.208, 15.976], [8.644, 4.939, 23.397], [2.058, -0.347, 17.82], [8.925, 3.187, 19.306], [7.534, 1.46, 19.767], [6.006, 1.616, 16.027], [7.544, 4.918, 19.788], [2.316, 3.146, 17.835], [3.653, 6.69, 19.332], [6.185, 1.476, 18.044], [8.686, 6.682, 21.437], [3.393, 8.435, 23.388], [8.687, -0.317, 21.438], [0.584, 1.438, 23.442], [1.11, 8.309, 17.923], [7.518, -0.266, 17.833], [1.025, 4.873, 18.158], [6.159, -0.31, 21.629], [3.433, 3.185, 21.431], [0.905, 3.187, 21.627], [4.686, 6.687, 23.016], [10.046, 4.967, 19.613], [7.275, 8.438, 21.922], [2.021, 1.438, 21.914], [7.563, 8.466, 19.764], [5.832, 1.438, 23.443], [4.846, 5.046, 19.574], [7.543, 3.247, 17.85], [5.355, 2.392, 13.647], [4.686, -0.314, 23.015], [9.939, 3.187, 23.021], [1.027, 1.53, 18.027], [10.085, 1.318, 19.446], [0.908, 6.687, 21.628], [6.16, 6.689, 21.631], [3.686, 3.179, 19.333], [4.686, 3.187, 23.016], [5.833, 4.937, 23.444], [4.85, 6.496, 17.354], [6.325, 8.593, 17.999], [4.811, 8.338, 19.389], [7.273, 1.439, 21.921], [3.391, 1.436, 23.385], [3.393, 4.939, 23.386], [0.586, 4.936, 23.441], [9.938, 6.687, 23.02], [4.98, -0.301, 17.762], [8.888, 6.671, 19.254], [3.435, 6.683, 21.43], [4.77, 1.415, 19.551], [10.208, 6.467, 17.602], [8.684, 3.186, 21.438], [7.274, 4.938, 21.923], [5.833, 8.44, 23.442], [3.602, -0.326, 19.267], [2.244, 6.67, 17.901], [10.319, 3.225, 17.812], [10.008, 8.584, 19.077], [2.02, 3.486, 15.22], [9.646, 3.407, 12.406], [5.243, 6.979, 15.687], [8.83, 2.065, 14.523], [4.497, 4.822, 12.722], [3.647, 2.842, 15.415], [1.105, 2.001, 15.537], [5.724, 4.194, 13.809], [5.692, 5.31, 15.168], [5.535, 1.499, 11.84], [0.304, 8.683, 14.36], [3.42, 9.594, 12.629], [1.454, 4.905, 16.012], [4.177, 7.907, 14.566], [7.405, 6.644, 17.918], [2.95, 1.429, 10.599], [10.324, 6.1, 15.618], [10.041, 0.45, 16.899], [10.331, -0.174, 14.113], [10.058, 1.117, 15.307]]}, "run_times": ["melt and quench of 2 cells with the learned potential PET-MAD, 64 runs (166 atoms): 1,960 to 6,501 s each on 4 vCPUs (AMD EPYC, Intel Xeon).", "r²SCAN relaxation, 128 runs (166 atoms): 92 to 930 s each on 16 vCPUs (AMD EPYC, Intel Xeon).", "HSE06 single point, 4 runs (166 atoms): 463 to 975 s each on 16 vCPUs (AMD EPYC, Intel Xeon)."]}